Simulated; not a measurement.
{"formula": "CuAgIn2", "space_group": "Imm2", "property": "optical response and colour of a metal", "method": {"name": "r²SCAN", "program": "dft", "known_error": "In our tests on 21 metals, its reflectance near 633 nm missed the measured one by 4 percentage points in the median, but by 19 to 28 in copper, TiN and AuAl₂, and in an earlier test by 38 in VN."}, "notes": ["The spectrum is that of independent particles, without local fields or spin–orbit coupling. The free electrons' damping isn't calculated, but taken as 0.1 eV. The transitions between bands are smeared by 0.1 eV, and their lifetimes, which would smooth peaks and dips, are left out.", "A reflectance is a flat surface's at normal incidence, and the colour is that of its mirror reflection in daylight. They and ε are means over polarisations. The film is free-standing and has that mean ε, and the sunlight is AM1.5G. The sphere is far smaller than the wavelength, and a value for a range is a mean over photon energy. The dip is the lowest clear local minimum from 390 to 750 nm, and its place is only rough.", "r²SCAN puts the filled d bands of Cu and Ag too high, so any transitions from them begin too low, in a true metal by some tenths of an eV.", "The lowest plasmon is taken as the first energy at which ε₁ rises through zero with an ε₂ under 2, or under 5 if that zero is sharp. The strongest peak of energy loss can lie far higher. Over 8 eV ε₁ often grazes zero, so the plasmon can be many eV wide, and another zero could have counted. Its energy hasn't been tested against measurement."], "structure": {"cell": {"a": 2.927, "b": 4.432, "c": 12.117}, "sites": [["Cu", "2a", 0, 0, 0], ["Ag", "2b", 0, 0.5, 0.3033], ["In", "2a", 0, 0, 0.477], ["In", "2b", 0, 0.5, 0.6968]], "relaxed_in": "r²SCAN", "starting_structure": "a calculated one from the Alexandria database"}, "values": {"unscreened_plasma_energy_of_free_electrons_eV": 7.34, "least_unscreened_plasma_energy_over_polarisations_eV": 7.15, "polarisation_of_plasmon_and_onset": "none, as they are those of the mean ε", "lowest_plasmon_eV": 10.82, "interband_onset_eV": null, "reflectance_percent": {"450 nm": 76, "550 nm": 72, "633 nm": 71, "650 nm": 71}, "permittivity_at_633_nm": {"ε1": -17, "ε2": 24}, "dip_in_reflectance": {"wavelength_nm": 640, "reflectance_percent": 71}, "interband_ε2": {"0.5 eV": 29, "0.75 eV": 50, "1 eV": 43, "1.25 eV": 45, "1.5 eV": 31, "2 eV": 23, "3 eV": 8.2, "5 eV": 3.4}, "plasmonic_quality_−ε1/ε2_at_633_nm": 0.71, "colour_CIELAB": {"L*": 88, "a*": 1, "b*": -2, "C*": 2}, "sunlight_absorbed_by_an_opaque_piece_percent": 24, "daylight_through_a_10_nm_film_percent": 18, "width_of_hyperbolic_range_eV": 0.0, "absorption_of_a_small_sphere_in_water_um2_per_um3": {"400 to 700 nm": 10, "700 to 1350 nm": 2.8}, "mean_interband_ε2_from_800_to_2500_nm": 42}, "ground_state": {"method": "r²SCAN", "program": "dft", "energy_above_hull_meV_per_atom": 88, "magnetic_order": "none"}, "notes_on_the_results": {"notes": ["The free electrons' plasma energy is 7.34 eV (7.4 along a, 7.5 along b and 7.2 along c). With the transitions between bands, the lowest plasmon lies at 10.82 eV, where the mean ε₁ rises through zero and ε₂, with the free electrons' part, is 0.93.", "Up to 8 eV, the mean ε₂ of the transitions between bands has a local peak of 56 at 0.8 eV. It is already over 1 at 0.3 eV, the lowest energy that is looked at, so no onset is given. A clear window, in which it stays under 1 just above the plasmon, is looked for only where the plasmon lies under 5 eV.", "At 633 nm, by axis, ε is −23 + 22i along a, −9.1 + 19i along b and −19 + 31i along c. Depending on the polarisation, it reflects 77% along a, 64% along b and 72% along c, a contrast of 14 points by the unrounded values.", "The absorption of a small sphere of it in water has no strong, clear peak between 0.5 and 5 eV, but rises to 154 μm² per μm³ by 5 eV. The sphere's plasmon needs ε₁ near −3.5 and a small ε₂."]}, "run_times": {"this_property": ["r²SCAN single point with independent-particle optics (4 atoms, 768 k-points, 384-point k-mesh for the optics, 57 bands, k·p interpolation between the k-points): 85 s on 4 vCPUs (Intel Xeon)."]}}